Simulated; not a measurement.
{"film": "amorphous InGaZnO₄", "defect": "one added H", "method": "Plane-wave PAW DFT in VASP 6.6.1, with the potentials In_d, Ga_d_GW, Zn, O and H, at 450 eV, in a periodic amorphous cell of about 72 metal atoms, made self-consistent at the one k-point (¼, ¼, ¼). Each run begins with a rough one in PBEsol, which in a charged cell gives a BRMIX warning, as it starts from neutral atoms. Every run is a single point at a structure that r²SCAN relaxed in our DFT code, in a cell that a learned potential had quenched. A defect's structure is a minimum from a search about one site. It needn't be the lowest there, nor its charge the stable one. The cell has one defect for about 100 O, and a uniform background cancels any charge. Its O are matched to the perfect film's by the least movement, which also names any vacant site, and a distance from the defect is from the nearest of that site and its H. The O K edge is the absorption of X-rays by one O's 1s electron, in the dipole approximation, as the mean of three polarisations. The cell is made self-consistent, without spin, with a whole 1s electron or half of one taken from that O and from the cell, in the meta-GGA r²SCAN or LAK. With that density held, the empty levels are found at four special k-points. A line's energy is its level, plus the cost in total energy of the whole hole in the same functional, plus one constant for each method, which puts crystalline ZnO's highest peak at 537.6 eV, the median of seven published spectra, which span 1.1 eV. Lines are Gaussians, 1 eV wide at half height, and there are no vibrations or excitations of a second electron. Everything is for 528 to 548 eV. The edge is where the cross-section first reaches 0.25 Mb, the mean energy is weighted by it, and a peak is a maximum that stands out by 3% of the highest. An initial-state shift is the depth of r²SCAN's 1s level with no hole, less the mean in the perfect cell. For that, the levels of the half of the atoms that lie furthest from the defect are aligned with the perfect cell's. The O is the hydroxyl's, or at a vacancy the one within 4 Å whose level the vacancy changes most, up or down. It's compared with the O at the same site of the perfect film. A film's spectrum would be the mean over all its O. The initial-state shifts aren't corrected for the charged defect's periodic images or background. In, Ga and Zn count as bonded to O within 2.65, 2.35 and 2.5 Å, and to H within 2.45, 2.2 and 2.25, and H to O within 1.3.", "film's_making": "The film is modelled by 8 cubic, periodic and stoichiometric cells of 168 atoms, with no surface and no hydrogen of their own. A learned potential cooled each from a melt, at 10 K/ps from 1,900 to 700 K, at no pressure. r²SCAN relaxed the cells to zero pressure, though a cube keeps a shear stress of about 1 GPa, and aged them: it put a vacancy (neutral, and +2) or a proton at each O, or a hydride beside each metal atom, relaxed, undid that and relaxed again, and kept any form that was over 0.04 eV lower with no O–O or metal–metal bond. A wider search can still find lower ones. A sputtered or ALD film isn't made so, and its structure may differ.", "known_errors": "At three sites in r²SCAN with a whole hole, a 3×3×3 mesh in place of the four k-points changed the cross-section by 1% on average, and moved the edge and peaks by at most 0.1 eV, though a faint peak can come or go. No larger cell was tried, and no second code has repeated a spectrum.", "lab_check": "Six measured peaks of crystalline β-Ga₂O₃, In₂O₃ and Mg(OH)₂ were compared with our nearest ones. On the scale that we had fixed beforehand, from the highest peaks of ZnO and MgO, r²SCAN's with a whole hole were 1.0 eV off on average, or 30% of the peaks' spacing, which misses our bar of 15%. That matched different peaks of MgO, so after seeing the spectra we set the scale here on ZnO alone. On it the miss is 0.5 eV (15%) with a whole hole in either functional, which is no fresh test. Half a hole does as well on the oxides, but gives no separate first peak in the hydroxide. The heights weren't checked, and we found no measured spectrum of a film like these or of a defect.", "series": "O K edges: added H atoms in amorphous InGaZnO₄", "cell": {"name": "cell 7, site 126", "atoms_with_no_defect": "In24 Ga24 Zn24 O96", "side_Å": 12.85, "film's_density_g/cm³": 5.84}, "charge": "+1", "hydrogen_is": "a hydroxyl", "atoms_within_4_Å_of_the_defect_or_described_below,_by_their_numbers_in_this_cell,_xyz_in_Å": "H 168: 0.00 0.00 0.00; O 115: -0.59 0.02 -0.79; O 122: 0.55 -0.52 1.63; In 14: -2.23 0.97 0.21; Zn 50: 0.25 0.60 -2.44; O 126: -0.80 1.93 1.46; Zn 59: -0.67 -2.00 -1.53; In 13: 2.17 -1.35 0.54; Ga 33: -0.92 -1.67 1.86; O 106: 1.94 1.90 -0.23; O 147: -0.99 -2.66 0.29; O 72: 1.36 -2.24 -1.16; Ga 40: 0.50 1.15 2.72; O 131: -2.33 -0.47 1.96; In 17: 0.59 3.39 0.51; O 97: -0.22 -1.06 -3.43; O 141: 2.05 0.92 -2.94; O 76: 3.74 -0.39 -0.30; O 94: 1.71 2.54 2.24; O 100: -1.13 1.75 -3.19; O 118: -2.37 2.91 -0.73; O 83: -3.80 0.22 -0.93; Ga 47: 2.76 2.20 -1.80", "O": "atom 115", "is": "a hydroxyl's O", "neighbours_(and_how_many_O_each_metal_has)": "Zn at 1.94 Å (4 O), In at 2.14 Å (6 O), Zn at 2.14 Å (5 O); H at 0.986 Å", "from_the_defect_Å": 0.99, "in_the_perfect_film": "Zn at 1.87 Å (4 O), Zn at 1.97 Å (5 O), In at 2.04 Å (6 O)", "moved_from_there_Å": 0.15, "initial-state_shift_in_r²SCAN_eV": 1.05, "of_which_the_change_from_the_perfect_film_eV": 1.77, "absorption_in_the_perfect_film": {"cross-section_in_Mb_at_every_0.5_eV_from_528_eV": {"r²SCAN, whole hole": "0.00 0.00 0.00 0.00 0.02 0.05 0.11 0.23 0.43 0.61 0.69 0.72 0.68 0.61 0.70 0.85 0.87 0.79 0.78 0.87 0.85 0.68 0.59 0.55 0.55 0.54 0.48 0.41 0.39 0.41 0.42 0.41 0.39 0.33 0.30 0.32 0.34 0.33 0.33 0.33 0.32", "r²SCAN, half a hole": "0.00 0.00 0.00 0.02 0.04 0.08 0.16 0.27 0.41 0.60 0.72 0.70 0.61 0.60 0.75 0.90 0.93 0.90 0.93 1.04 0.99 0.84 0.75 0.73 0.75 0.71 0.60 0.52 0.53 0.54 0.55 0.54 0.45 0.37 0.37 0.39 0.38 0.37 0.36 0.35 0.34", "LAK, whole hole": "0.00 0.00 0.00 0.01 0.02 0.06 0.12 0.26 0.45 0.62 0.69 0.72 0.66 0.60 0.71 0.83 0.81 0.74 0.76 0.85 0.81 0.64 0.57 0.54 0.54 0.51 0.46 0.40 0.39 0.40 0.41 0.41 0.38 0.32 0.30 0.32 0.33 0.32 0.32 0.32 0.31"}, "peaks_in_eV_(and_Mb)": {"r²SCAN, whole hole": "533.6 (0.72), 535.8 (0.88), 537.7 (0.89)", "r²SCAN, half a hole": "533.1 (0.73), 535.8 (0.94), 537.6 (1.05), 543.2 (0.55)", "LAK, whole hole": "533.5 (0.72), 535.6 (0.84), 537.6 (0.86), 543.0 (0.41)"}, "edge_eV": {"r²SCAN, whole hole": 531.56, "r²SCAN, half a hole": 531.42, "LAK, whole hole": 531.49}, "mean_energy_eV": {"r²SCAN, whole hole": 538.47, "r²SCAN, half a hole": 538.69, "LAK, whole hole": 538.42}}, "absorption_with_the_defect": {"cross-section_in_Mb_at_every_0.5_eV_from_528_eV": {"r²SCAN, whole hole": "0.00 0.00 0.00 0.00 0.00 0.00 0.00 0.00 0.00 0.01 0.04 0.10 0.23 0.43 0.62 0.77 0.88 0.81 0.83 1.21 1.76 1.88 1.60 1.19 0.84 0.62 0.51 0.48 0.49 0.49 0.47 0.42 0.39 0.38 0.38 0.35 0.31 0.29 0.27 0.26 0.26", "r²SCAN, half a hole": "0.00 0.00 0.00 0.00 0.00 0.00 0.00 0.00 0.01 0.03 0.06 0.12 0.21 0.33 0.48 0.62 0.67 0.61 0.66 0.86 1.08 1.21 1.38 1.75 1.78 1.29 0.94 0.83 0.80 0.76 0.70 0.62 0.54 0.53 0.50 0.46 0.41 0.36 0.33 0.31 0.33", "LAK, whole hole": "0.00 0.00 0.00 0.00 0.00 0.00 0.00 0.00 0.00 0.01 0.03 0.09 0.21 0.41 0.60 0.78 0.90 0.85 0.85 1.17 1.67 1.85 1.59 1.17 0.82 0.61 0.49 0.46 0.48 0.48 0.46 0.43 0.39 0.37 0.38 0.36 0.32 0.29 0.27 0.26 0.26"}, "peaks_in_eV_(and_Mb)": {"r²SCAN, whole hole": "536.0 (0.88), 538.3 (1.91)", "r²SCAN, half a hole": "535.9 (0.68), 539.8 (1.85)", "LAK, whole hole": "536.1 (0.90), 538.4 (1.86)"}, "edge_eV": {"r²SCAN, whole hole": 534.05, "r²SCAN, half a hole": 534.17, "LAK, whole hole": 534.11}, "mean_energy_eV": {"r²SCAN, whole hole": 539.53, "r²SCAN, half a hole": 540.28, "LAK, whole hole": 539.54}}, "change_from_the_perfect_film_eV": {"edge": {"r²SCAN, whole hole": 2.49, "r²SCAN, half a hole": 2.75, "LAK, whole hole": 2.62}, "mean energy": {"r²SCAN, whole hole": 1.06, "r²SCAN, half a hole": 1.6, "LAK, whole hole": 1.12}}, "run_times": ["r²SCAN ground state, with core levels and field gradients, in VASP, 2 runs (168 to 169 atoms): 541 to 639 s each on 16 vCPUs (AMD EPYC).", "r²SCAN single point with a core hole, and its absorption at that density, in VASP, 2 runs (168 to 169 atoms): 1,441 to 2,078 s each on 16 vCPUs (AMD EPYC).", "r²SCAN single point with half a core hole, and its absorption at that density, in VASP, 2 runs (168 to 169 atoms): 2,153 to 2,541 s each on 16 vCPUs (AMD EPYC).", "LAK single point with a core hole, and its absorption at that density, in VASP, 2 runs (168 to 169 atoms): 2,175 to 2,186 s each on 16 vCPUs (Intel Xeon).", "LAK ground state, with core levels and field gradients, in VASP, 2 runs (168 to 169 atoms): 873 to 879 s each on 16 vCPUs (AMD EPYC)."]}